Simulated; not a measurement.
{"formula": "KCdCl3", "space_group": "Pnma", "property": "spin–orbit splittings at the band edges", "method": {"name": "r²SCAN with spin–orbit coupling", "program": "dft", "known_error": "In our tests on 11 semiconductors with no atom heavier than tellurium, r²SCAN's split-off energies were typically 5% under the measured ones (in Carrier and Wei, arXiv:cond-mat/0403409), while its gaps are usually too narrow, and its spin splittings have had only one test against measurement (Sakano et al., arXiv:1205.3005)."}, "notes": ["The bands, and so the gap, were made self-consistent with spin–orbit coupling, with no atom moved.", "The crystal has an inversion, which with time reversal keeps every level twofold, so no band's spins are split.", "Coordinates of k are in the reciprocal axes of the conventional cell.", "The remaining notes are on the crystal's structure and ground state.", "The gap of a halide in r²SCAN+rVV10 is typically 25 to 35% too narrow, by our tests."], "values": {"r²SCAN_gap_without_the_coupling_eV": 4.33, "r²SCAN_gap_with_the_coupling_eV": 4.32, "valence_top_at": "near k = (0, 0.21, 0.5)", "conduction_bottom_at": "Γ", "valence_spin_splitting_meV": 0, "valence_spin_splitting_coefficient_α_eV_Å": 0, "conduction_spin_splitting_meV": 0, "conduction_spin_splitting_coefficient_α_eV_Å": 0}, "structure": {"cell": {"a": 8.687, "b": 3.985, "c": 14.473}, "sites": [["K", "4c", 0.0766, 0.25, 0.1771], ["Cd", "4c", 0.3282, 0.25, 0.9441], ["Cl", "4c", 0.2034, 0.25, 0.7873], ["Cl", "4c", 0.3372, 0.25, 0.5104], ["Cl", "4c", 0.4776, 0.25, 0.1043]], "relaxed_in": "r²SCAN+rVV10", "starting_structure": "a calculated one from the Materials Project"}, "ground_state": {"method": "r²SCAN+rVV10", "program": "dft", "energy_above_hull_meV_per_atom": 0, "magnetic_order": "none"}, "notes_on_the_results": {"notes": ["Without the coupling, neither edge is a threefold level that lies clear of the other bands, so no split-off energy is given."]}, "run_times": {"this_property": ["r²SCAN single point, 2 runs (20 atoms): 17 s (20 k-points) and 27 s (84 k-points) on 4 vCPUs (AMD EPYC).", "r²SCAN single point with band energies (20 atoms, 20 k-points, bands at 45 k-points): 12 s on 16 vCPUs (AMD EPYC).", "r²SCAN single point with band energies, 2 runs (20 atoms, 20 k-points): 19 s (bands at 15 k-points) and 20 s (bands at 17 k-points) on 4 vCPUs (AMD EPYC).", "r²SCAN+SOC single point with band energies (20 atoms, 20 k-points, with a search for the band edges over many further k-points): 32 s on 16 vCPUs (AMD EPYC).", "Together these used 17 vCPU-minutes."]}}